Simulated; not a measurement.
{"formula": "CsNpBS4", "space_group": "P2_1/m", "property": "band gap", "method": {"name": "HSE06, without phonons or spin–orbit coupling", "program": "dft", "known_error": "We have no test on such magnets, and in our tests on four magnetic dioxides of actinides HSE06 missed the measured gap by 0.3 eV on average."}, "notes": ["Spin–orbit coupling, which is left out, splits a partly filled f shell, and may change this gap markedly.", "Coordinates of k are in the reciprocal axes of the conventional cell.", "The remaining notes are on the crystal's structure and ground state.", "A partly filled 5f shell has several states in r²SCAN, and a calculation can end in one that is up to 0.1 eV per atom above the lowest, with another gap and another ranking of the magnetic orders.", "The ground state's moments on neptunium are the spins alone, without the orbital moments that spin–orbit coupling brings. The real moments on neptunium, and their order, may be quite different, or they may vanish.", "r²SCAN puts the filled 5f levels of neptunium too high and the empty ones too low, so the real gap may be much wider than r²SCAN's.", "r²SCAN can choose the wrong magnetic order, or give one to a crystal that really has none."], "caution": "The crystal's structure or ground state is in some doubt; see the notes after the results.", "structure": {"cell": {"a": 6.036, "b": 6.41, "c": 9.234, "beta": 106.06}, "sites": [["Cs", "2e", 0.2295, 0.25, 0.4345], ["Np", "2e", 0.6886, 0.25, 0.9539], ["B", "2e", 0.1485, 0.25, 0.8359], ["S", "2e", 0.1582, 0.25, 0.0479], ["S", "2e", 0.8395, 0.25, 0.7077], ["S", "4f", 0.3191, 0.0072, 0.8005]], "relaxed_in": "r²SCAN", "starting_structure": "a calculated one from the Alexandria database"}, "values": {"band_gap_eV": 1.63, "gap_type": "direct", "valence_top_at": "zone-boundary point k = (0, 0, 0.5)", "conduction_bottom_at": "zone-boundary point k = (0, 0, 0.5)", "least_direct_gap_eV": 1.63, "band_gap_with_spin_orbit_eV": null}, "ground_state": {"method": "r²SCAN", "program": "dft", "energy_above_hull_meV_per_atom": 26, "band_gap_eV": 0.8, "band_gap_with_spin_orbit_eV": 0.75, "magnetic_order": "ferromagnetic", "kind_of_order_is_decided_in_this_method": false}, "notes_on_the_results": {"notes": ["Both edges belong to the majority spin.", "The conduction bands are as low at Γ, to within 0.01 eV.", "HSE06 with spin–orbit coupling isn't set up here for magnets. The change that the coupling makes in r²SCAN would leave a gap of 1.58 eV, but what it does to this partly filled shell there needn't hold in HSE06.", "The remaining notes are on the crystal's structure and ground state.", "The magnetic order is undecided, since the lowest states are too close to rank with confidence."]}, "run_times": {"this_property": ["HSE06 single point with band energies, 2 runs (14 atoms, 24 k-points, bands at 7 k-points, spin-polarised): 3.9 to 6.6 min each on 16 vCPUs.", "PBEsol+U single point, 2 runs (14 atoms, 12 k-points, spin-polarised): 14 to 31 s each on 4 vCPUs (Intel Xeon).", "PBEsol+U search for the lowest filling of the orbitals (14 atoms, 12 k-points, spin-polarised, light settings): 76 s on 4 vCPUs (Intel Xeon).", "Together these used 2.9 vCPU-hours."]}}